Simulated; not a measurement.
{"formula": "C12H10N2PtS2", "space_group": "C2/c", "property": "band gap", "method": {"name": "HSE06, without phonons or spin–orbit coupling, but for the values that name the coupling", "program": "dft", "known_error": ""}, "notes": ["The change that spin–orbit coupling makes to the gap is from HSE06 made self-consistent with it.", "Coordinates of k are in the reciprocal axes of the conventional cell."], "values": {"band_gap_eV": 1.51, "gap_type": "direct", "valence_top_at": "zone-boundary point k = (1, 0, 0)", "conduction_bottom_at": "zone-boundary point k = (1, 0, 0)", "least_direct_gap_eV": 1.51, "band_gap_with_spin_orbit_eV": 1.52, "least_direct_gap_with_spin_orbit_eV": 1.52}, "structure": {"cell": {"a": 16.264, "b": 11.469, "c": 6.887, "beta": 114.57}, "sites": [["N", "8f", 0.085, 0.0597, 0.2843], ["H", "8f", 0.066, 0.2334, 0.7681], ["H", "8f", 0.0808, 0.4531, 0.7743], ["H", "8f", 0.2002, 0.1549, 0.3377], ["H", "8f", 0.2048, 0.4822, 0.1376], ["H", "8f", 0.2262, 0.2165, 0.8198], ["Pt", "4e", 0, 0.1971, 0.25], ["C", "8f", 0.0434, 0.4671, 0.2645], ["C", "8f", 0.0472, 0.048, 0.7682], ["C", "8f", 0.0975, 0.1488, 0.7832], ["C", "8f", 0.1725, 0.0677, 0.3201], ["C", "8f", 0.1869, 0.1394, 0.8146], ["C", "8f", 0.2252, 0.0291, 0.8354], ["S", "8f", 0.1016, 0.3374, 0.2857]], "relaxed_in": "r²SCAN+rVV10", "starting_structure": "a measured one from the Crystallography Open Database"}, "ground_state": {"method": "r²SCAN+rVV10", "program": "dft", "energy_above_hull_meV_per_atom": 212, "band_gap_eV": 1.04, "band_gap_with_spin_orbit_eV": 1.04, "magnetic_order": "none"}, "notes_on_the_results": {"notes": ["The remaining notes are on the crystal's structure and ground state.", "Its volume ends 5% smaller than in the measured structure from which it began. The calculation leaves out thermal and zero-point expansion."]}, "run_times": {"this_property": ["HSE06 single point with band energies (54 atoms, 36 k-points, bands at 5 k-points): 68 s on 32 vCPUs (Intel Xeon).", "HSE06 single point with band energies (54 atoms, 9 k-points, bands at 1 k-point): 22 s on 16 vCPUs (Intel Xeon).", "HSE06+SOC single point with band energies (54 atoms, 9 k-points, bands at 1 k-point): 3.1 min on 32 vCPUs (Intel Xeon).", "Together these used 2.3 vCPU-hours."]}}